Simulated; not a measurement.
{"formula": "Li2BaMg2Si2", "space_group": "R-3m", "property": "surface energy and work function", "of": {"face": "(0 1 -1 2)", "terminations": ["Ba, with Li at 0.53 Å beneath it as cut", "Li, with Mg at 0.50 Å beneath it as cut"]}, "method": {"name": "r²SCAN on a slab", "program": "dft", "known_error": "In our r²SCAN tests, work functions were 0.2 eV too low on average and up to 0.7 (37 faces of 16 crystals), and five elements' mean surface energies within 21% of measurement; compounds' are untested."}, "notes": ["The surface stress is rough: in our test on one face of a metal, it went from 0.8 to 1.9 N/m with the mesh and the thickness.", "The cut breaks 9.6 Li–Mg (2.82 Å), 7.2 Ba–Si (3.57 Å), 7.2 Li–Ba (3.66 Å), 4.8 Li–Si (2.64 Å), 4.8 Mg–Si (2.87 Å), 2.4 Ba–Mg (3.55 Å) and 2.4 Mg–Mg (3.09 Å) bonds per nm², for the two new faces together.", "The slab's two sides differ, so its energy and stress are their means, and any pair of numbers is in the order of the terminations.", "The slab is bare and stoichiometric. A learned potential (PET-OMat) chose its cut and starting positions, from which r²SCAN relaxed it, with its middle held. A reconstruction may have been missed, and no other thickness was tried."], "caution": "Some of these results are doubtful; see the notes after them.", "values": {"mean_surface_energy_J_per_m2": 0.87, "work_function_eV": [2.13, 3.34], "mean_tensile_surface_stress_averaged_over_directions_N_per_m": 0.6, "outer_atoms_move_out_from_slab_middle_A": [{"Ba": -0.21}, {"Li": 0.16}]}, "structure": {"cell": {"a": 4.567, "c": 26.178}, "sites": [["Li", "6c", 0, 0, 0.4303], ["Ba", "3a", 0, 0, 0], ["Mg", "6c", 0, 0, 0.1357], ["Si", "6c", 0, 0, 0.2413]], "relaxed_in": "r²SCAN", "starting_structure": "a measured one from the Crystallography Open Database", "slab": {"atoms": 28, "thickness_A": 15.1, "surface_cell": {"a": 4.57, "b": 9.12, "gamma": 90.0}}}, "ground_state": {"method": "r²SCAN", "program": "dft", "energy_above_hull_meV_per_atom": 0, "magnetic_order": "none"}, "notes_on_the_results": {"notes": ["Those differ slightly, which adds to the error of any difference between the runs, and can by itself fail a check.", "Another cut of this face gives 0.71 J/m².", "The remaining notes are on the crystal's structure and ground state.", "The ground state's bands, in r²SCAN, touch or overlap only slightly, and that functional can close a real gap."]}, "run_times": {"this_property": ["The learned potential PET-OMat, first guess at the structure, which DFT may not use (7 atoms): 16 s on 4 vCPUs (Intel Xeon).", "The learned potential PET-OMat, screening and relaxations of candidate slabs, 3 runs (at most 112 atoms): from 22 s (1 face) to 3.6 min (14 faces) on 16 vCPUs (Intel Xeon), summing to 4.8 min.", "r²SCAN relaxation in a fixed cell, 4 runs (cell with vacuum): from 30 s (28 atoms, 32 k-points, 4 steps) to 45 s (56 atoms, 16 k-points, 5 steps) on 16 vCPUs (Intel Xeon), summing to 2.6 min.", "r²SCAN single point, 5 runs: from 27 s (14 atoms, 648 k-points) to 76 s (28 atoms, 72 k-points, cell with vacuum) on 16 vCPUs (Intel Xeon), summing to 4.7 min.", "r²SCAN single point, 2 runs (7 atoms): 77 s (1,224 k-points) and 81 s (1,296 k-points) on 4 vCPUs (Intel Xeon).", "r²SCAN single point with band energies, 2 runs (cell with vacuum): 52 s (56 atoms, 36 k-points, bands at 12 k-points) and 2.2 min (28 atoms, 72 k-points, bands at 18 k-points) on 16 vCPUs.", "r²SCAN single point (28 atoms, 84 k-points, cell with vacuum): 50 s on 16 vCPUs (Intel Xeon).", "Together these used 4.5 vCPU-hours.", "These runs were for 4 cuts of its faces together."]}}